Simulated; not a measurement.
{"formula": "Ca3Fe2Ga2O10", "space_group": "Pc", "property": "magnetic ground state among collinear orders", "method": {"name": "r²SCAN+U (U = 2.5 eV on Fe)", "program": "dft", "known_error": "On oxides and halides with a U in our tests, it told rightly whether a magnet has a net moment or is an antiferromagnet in 158 of 184, missed measured ordered moments by 0.3 μB on average, and gave an order to 10 of 11 that really have none. Its competing phases and elements may have used any of our builds. Put on one zero, their energies agreed within 0.13 meV per atom in nine of ten, but about one magnetic run in fifty ended in another state."}, "notes": ["The moments are spins alone, and a site's is that within a sphere whose radius is about 0.4 of its atom's shortest bond.", "A label such as Fe1 counts that element's sites, in the structure's order.", "In our tests on oxides, the gap in r²SCAN with a U missed measured ones by 0.5 eV on average, and was about as often too wide as too narrow."], "caution": "Some of these results are doubtful; see the notes after them.", "structure": {"cell": {"a": 5.747, "b": 5.427, "c": 14.552, "beta": 111.45}, "sites": [["Ca", "2a", 0, 0.2285, 0], ["Ca", "2a", 0.1303, 0.2719, 0.2271], ["Ca", "2a", 0.6842, 0.2298, 0.7022], ["Fe", "2a", 0.0797, 0.2539, 0.609], ["Fe", "2a", 0.5653, 0.264, 0.1068], ["Ga", "2a", 0.3992, 0.183, 0.8637], ["Ga", "2a", 0.7172, 0.3112, 0.3668], ["O", "2a", 0.1237, 0.268, 0.753], ["O", "2a", 0.303, 0.0007, 0.6348], ["O", "2a", 0.3486, 0.4882, 0.1351], ["O", "2a", 0.36, 0.2814, 0.9761], ["O", "2a", 0.4378, 0.1503, 0.3625], ["O", "2a", 0.6816, 0.3442, 0.8581], ["O", "2a", 0.7592, 0.2319, 0.249], ["O", "2a", 0.7845, 0.0373, 0.0938], ["O", "2a", 0.8358, 0.4868, 0.5951], ["O", "2a", 0.9925, 0.2149, 0.4726]], "relaxed_in": "r²SCAN+U (U = 2.5 eV on Fe)", "starting_structure": "a calculated one from the Materials Project"}, "values": {"magnetic_order": "ferromagnetic", "kind_of_order_is_decided_in_this_method": true, "net_moment_μB_per_formula_unit": 8.0, "magnetisation_T": 0.44, "site_moments_μB": {"Fe1": 3.3, "Fe2": 3.31, "O2": 0.1, "O3": 0.12, "O4": 0.06, "O8": 0.08, "O9": 0.1, "O10": 0.05}, "list_of_orders": [{"order": "spins opposed in all of the Fe1–Fe2 pairs at 3.79 Å, none at 3.94 Å, all at 3.98 Å and all at 6.71 Å", "energy_meV_per_magnetic_atom": -4.7}, {"order": "spins opposed in all of the Fe1–Fe2 pairs at 3.79 Å, none at 3.94 Å, all at 3.98 Å and none at 6.71 Å", "energy_meV_per_magnetic_atom": -4.6}, {"order": "parallel spins", "energy_meV_per_magnetic_atom": 0}, {"order": "spins opposed in none of the Fe1–Fe2 pairs at 3.79 Å, none at 3.94 Å, none at 3.98 Å and all at 6.71 Å", "energy_meV_per_magnetic_atom": 1.6}, {"order": "spins opposed in all of the Fe1–Fe2 pairs at 3.79 Å, all at 3.94 Å, all at 3.98 Å and all at 6.71 Å", "energy_meV_per_magnetic_atom": 90}]}, "ground_state": {"method": "r²SCAN+U", "program": "dft", "energy_above_hull_meV_per_atom": 95}, "notes_on_the_results": {"notes": ["By their coarse meshes of k-points, the list's energies can be several meV off.", "The pairs that O bridges at over 140° are Fe–O–Fe at 3.83 to 4.07 Å (157 to 169°).", "This is the lowest state found from 27 collinear starts. The list's distances and energies, per Fe, are from rougher runs with fewer k-points, on one structure close to the final one. With the two compared states relaxed and with the full k-points, the best other state lies 1.6 meV per Fe higher. The best other state turns over less often than the simplest orders do, as with two layers up and two down, or unevenly, as with one spin in four. Against parallel spins, the lowest of the simplest lies at +39 meV per Fe with the full k-points. The gap depends on the magnetic order: on the k-points of the final runs in r²SCAN+U, an order with opposed spins at +1.6 meV per Fe has a gap about 0.5 eV wider than the given order's. The list leaves out further states, from +39 up.", "The electrons with a U may settle in several states, and this is the lowest that a search found in this cell."]}}